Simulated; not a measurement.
{"formula": "Eu3BN3", "space_group": "P4/mmm", "property": "band gap", "method": {"name": "HSE06, without phonons or spin–orbit coupling", "program": "dft", "known_error": "In our tests HSE06 and r²SCAN disagreed on which magnets are half-metals, as on Co₂MnSi and Co₂FeSi, and we have no test of one spin's gap against measurement."}, "notes": ["HSE06 exaggerates a metal's splitting of the spins, and can make a half-metal of one that really has no such gap, or no moments.", "The calculation keeps the crystal's symmetry, so it could miss a gap that needs orbitals or charges to order, or atoms to pair.", "The remaining notes are on the crystal's structure and ground state.", "r²SCAN can make the volume of a compound of divalent Eu 5% too small.", "r²SCAN can choose the wrong magnetic order in a metal."], "caution": "The crystal's structure or ground state is in some doubt; see the notes after the results.", "values": {"band_gap_eV": 0.0, "gap_of_one_spin_eV": 2.38}, "structure": {"cell": {"a": 3.725, "c": 8.032}, "sites": [["Eu", "1a", 0, 0, 0], ["Eu", "2h", 0.5, 0.5, 0.2909], ["B", "1b", 0, 0, 0.5], ["N", "1c", 0.5, 0.5, 0], ["N", "2g", 0, 0, 0.3306]], "relaxed_in": "r²SCAN", "starting_structure": "a calculated one, made by putting other elements into a structure from the Materials Project or the Crystallography Open Database and relaxing it with the learned potential PET-OMat"}, "ground_state": {"method": "r²SCAN", "program": "dft", "energy_above_hull_meV_per_atom": 0, "band_gap_eV": 0.0, "magnetic_order": "ferromagnetic"}, "notes_on_the_results": {"notes": ["It is a half-metal in HSE06: the minority spin has a gap of 2.38 eV, with the Fermi level about 1.8 eV above the gap's lower edge.", "In r²SCAN it is a half-metal too.", "The remaining notes are on the crystal's structure and ground state.", "r²SCAN puts europium's filled 4f states too high, which often closes a gap, and then makes its magnetic order unreliable. In that functional the crystal's electrons nearly fill whole bands, so the real one may well be a semiconductor."]}, "run_times": {"this_property": ["HSE06 single point with band energies, 2 runs (7 atoms, 128 k-points, bands at 8 k-points, spin-polarised): 47 to 62 s each on 16 vCPUs (Intel Xeon).", "PBEsol+U single point, 2 runs (7 atoms, 32 k-points, spin-polarised): 6 to 9 s each on 4 vCPUs (Intel Xeon).", "PBEsol+U search for the lowest filling of the orbitals (7 atoms, 32 k-points, spin-polarised, light settings): 16 s on 4 vCPUs (Intel Xeon).", "Together these used 31 vCPU-minutes."]}}